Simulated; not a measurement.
{"formula": "Mn4InAlC2", "space_group": "P-6m2", "property": "magnetic moments under pressure", "method": {"name": "r²SCAN, from cells of slightly less and more volume with the shape and atoms relaxed, at 0 K", "program": "dft", "known_error": "In our tests of r²SCAN on three strongly magnetic metals, the net moment's fall with pressure was within 12% of the measured one in two of them, but three times too small in YFe₂, and in 29 crystals whose d ln m/d ln V was 1 or more, another meta-GGA found no magnetic order in half, and typically differed by a factor of two in the rest."}, "notes": ["r²SCAN can give V, Cr or Mn moments that are too large, or that the real metal lacks, and may then make it far too soft. In one test, on ten metals in which a third or more of the atoms were of those elements and had at least 1 μB, three bulk moduli were 24 to 43% below the measured ones, and the rest within 18%.", "The remaining notes are on the crystal's structure and ground state.", "r²SCAN can give a metal moments that are too large, or that the real one lacks, and can choose the wrong order."], "structure": {"cell": {"a": 2.94, "c": 12.933}, "sites": [["Mn", "2g", 0, 0, 0.3384], ["Mn", "2h", "1/3", "2/3", 0.1777], ["In", "1a", 0, 0, 0], ["Al", "1d", "1/3", "2/3", 0.5], ["C", "2i", "2/3", "1/3", 0.257]], "relaxed_in": "r²SCAN", "starting_structure": "a calculated one from the Open Quantum Materials Database"}, "values": {"log_moment_slope_with_log_volume": 0.69, "hydrostatic_bulk_modulus_GPa": 141}, "ground_state": {"method": "r²SCAN", "program": "dft", "energy_above_hull_meV_per_atom": 38, "magnetic_order": "antiferromagnetic"}, "notes_on_the_results": {"notes": ["With 2% less and more volume (steps of 0.02 in ln V), and the shape and atoms relaxed, in the same magnetic order, the pressure changes by +2.90 and −2.73 GPa, which is a bulk modulus of 141 GPa. Each 1% of volume changes a by 0.40% and c by 0.20%.", "The integral of the spin density's size, which is 1.49 μB per atom, changes by −1.33% when squeezed and by +1.42% when stretched, so d ln m/d ln V is 0.69."]}, "run_times": {"this_property": ["r²SCAN relaxation in a fixed cell, 7 runs (8 atoms, 1,156 k-points, spin-polarised): from 10 s (2 steps) to 60 s (4 steps) on 16 vCPUs, summing to 4.2 min."]}}